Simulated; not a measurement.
{"formula": "CaIrGe3", "space_group": "I4mm", "property": "surface energy and work function", "of": {"face": "(0 0 1)", "terminations": ["Ca, with Ge at 0.88 Å beneath it as cut", "Ir, with 2 Ge at 1.06 Å beneath it as cut"]}, "method": {"name": "r²SCAN on a slab", "program": "dft", "known_error": "In our r²SCAN tests, work functions were 0.2 eV too low on average and up to 0.7 (37 faces of 16 crystals), and five elements' mean surface energies within 21% of measurement; compounds' are untested."}, "notes": ["The surface stress is rough: in our test on one face of a metal, it went from 0.8 to 1.9 N/m with the mesh and the thickness.", "The cut breaks 20.5 Ca–Ge (3.37 Å), 20.5 Ca–Ir (3.46 Å) and 5.1 Ir–Ge (2.37 Å) bonds per nm², for the two new faces together.", "The slab's two sides differ, so its energy and stress are their means, and any pair of numbers is in the order of the terminations.", "The slab is bare and stoichiometric. A learned potential (PET-OMat) chose its cut and starting positions, from which r²SCAN relaxed it, with its middle held. A reconstruction may have been missed, and no other thickness was tried.", "The values leave out spin–orbit coupling."], "caution": "Some of these results are doubtful; see the notes after them.", "structure": {"cell": {"a": 4.413, "c": 10.004}, "sites": [["Ca", "2a", 0, 0, 0], ["Ir", "2a", 0, 0, 0.3511], ["Ge", "2a", 0, 0, 0.5877], ["Ge", "4b", 0, 0.5, 0.245]], "relaxed_in": "r²SCAN", "starting_structure": "a calculated one, made by putting other elements into a structure from the Materials Project or the Crystallography Open Database and relaxing it with the learned potential PET-OMat", "slab": {"atoms": 15, "thickness_A": 15.0, "surface_cell": {"a": 4.41, "b": 4.41, "gamma": 90.0}}}, "values": {"mean_surface_energy_J_per_m2": 1.38, "work_function_eV": [2.71, 4.85], "mean_tensile_surface_stress_averaged_over_directions_N_per_m": 0.9, "outer_atoms_move_out_from_slab_middle_A": [{"Ca": -0.31}, {"Ir": -0.09}]}, "ground_state": {"method": "r²SCAN", "program": "dft", "energy_above_hull_meV_per_atom": 1, "magnetic_order": "none"}, "notes_on_the_results": {"notes": ["The final run, on a finer mesh than the relaxation's, leaves forces of up to 0.10 eV/Å, so the moves are rough.", "Another cut of this face gives 1.35 J/m², as the mean of its two sides.", "Another cut of this face gives 1.27 J/m², as the mean of its two sides."]}, "run_times": {"this_property": ["The learned potential PET-OMat, first guess at the structure, which DFT may not use (5 atoms): 10 s on 4 vCPUs (AMD EPYC).", "The learned potential PET-OMat, screening and relaxations of candidate slabs, 3 runs (at most 112 atoms): from 28 s (1 face) to 3.3 min (12 faces) on 16 vCPUs (AMD EPYC), summing to 4.3 min.", "r²SCAN relaxation in a fixed cell, 6 runs (cell with vacuum): from 17 s (15 atoms, 81 k-points, 5 steps) to 95 s (40 atoms, 35 k-points, 7 steps) on 16 vCPUs (AMD EPYC), summing to 5.8 min.", "r²SCAN single point, 8 runs: from 33 s (10 atoms, 1,053 k-points) to 1.8 min (40 atoms, 70 k-points, cell with vacuum) on 16 vCPUs, summing to 8.2 min.", "r²SCAN single point, 4 runs: from 17 s (5 atoms, 13×13×13 k-mesh) to 68 s (5 atoms, 2,340 k-points) on 4 vCPUs, summing to 3.3 min.", "Together these used 5.1 vCPU-hours.", "These runs were for 6 cuts of its faces together."]}}